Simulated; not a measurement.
{"property": "binding of a point defect to a dislocation", "host": "SiC", "host_structure": "zinc-blende", "dislocation": "Lomer edge dislocation", "burgers_vector": "1/2⟨110⟩, 3.08 Å long", "line": "⟨110⟩", "glide_plane": "{001}", "core": "C core", "form": "5/7 ring (rings as seen along the line)", "defect": "interstitial Si", "series": ["Interstitials at the Lomer edge dislocation (C core) in 3C-SiC, by defect", "Interstitial Si at the dislocations of 3C-SiC, by dislocation"], "definition": "The defect's energy in the perfect crystal less that at its best place found at the core, each over the same cell without it, so that a positive value means attraction. The defect is defined by the atoms added and removed, and may take any shape. The main value has the Fermi level at the middle of each method's own gap, and on each side the charge that HSE06 makes stable there, among those found. The cores' own bands keep their filling.", "cell": "A periodic cell of 560 atoms, 12.3 Å long along the line, has two straight dislocations of opposite sign. Each lies 15 Å from the nearest other, and the cell was strained to cancel its mean stress, except along the line. The two cores are chemically unlike. One dislocation takes the defect.", "method": "Plane-wave PAW DFT in our DFT code, at 0 K, with no vibrations or spin–orbit coupling. Every run has a cutoff of 330 eV (the middle of its fade, and below the program's default for many elements) and Gaussian smearing of 0.01 eV. r²SCAN relaxed the structures, at its own lattice. The values in HSE06 and a dielectric-dependent r²SCAN hybrid (15.3% exact exchange, which is 1/ε∞ in r²SCAN) are single points on those. Each supercell's energy follows our DFT code's search for lower electronic states, magnetic ones included. The reference is a perfect supercell of 576 atoms with the same length along the line. Forces are under 0.02 eV/Å, at the k-point (¼, ¼, ¼). Charged cells have Kumagai and Oba's correction, with r²SCAN's static permittivity (a mean of 9.8), and the two cells are aligned by the potential at the atoms farthest from the cores. A charge counts only where our own test finds its carriers bound to the defect, and not spread through the cell or along a core. A carrier that only a hybrid's own relaxation would trap is missed.", "search": "At the core the learned potential PET-MAD made 94 relaxations, from unlike hollows and other places and from random leaps. At each charge of the main search another learned potential relaxed 74 starts. In 112 more in all, the interstitial had changed places with a near atom. DFT relaxed 15 structures: the lowest of those, and at other charges its own lowest and some with a bond opened. The perfect crystal was searched likewise, with 15 in DFT.", "known_errors": "This kind of calculation missed its small check against measurements. In Si, r²SCAN binds neutral O 44% and neutral B 90% more strongly than measured, and neutral Au 53% more weakly, though measurements average over sites. A weaker check of sites, mostly against images of nitride alloys, passed with 9 of 10: in eight cases in GaN, AlN and diamond (four from one experiment) r²SCAN puts the solute on the observed side of the core, as its size alone would, and in GaN it picks the dislocation that gathers more Al, but not the one that gathers more Mg. Binding energies in other hosts, and the charge levels, are unchecked. In 15 repeats, a cell with 1.8 times the atoms changed r²SCAN's binding by 0.025 eV (3%) on average, and by up to 0.08 eV (20%) for a charged dopant in GaAs. In 5, a longer line changed it by 0.016 eV (1%) on average. In 29 random cases, two searches from different seeds, one twice as wide and neither with exchanges of atoms, gave main values within 0.05 eV in 25. For a vacancy and an interstitial in SiC they differed by 0.6 and 0.7 eV (19 and 66%). In 6 cases the energy at some charge differed by over 0.1 eV, so the other charges and the levels are less sure. On 67 bindings in 14 semiconductors, r²SCAN in VASP differed by 0.024 eV (2%) on average, and at most by 0.18 eV (43%), for Cu in InP. That leaves out five in which VASP ended in another spin state, and those in which it gave no value. In 58 tests of r²SCAN, PBEsol and RPBE on small cells, these settings gave forces within 0.5% of those at 600 eV with the default cores.", "doubts": ["Some of these results are doubtful; see the notes after them."], "charge": {"at_the_core": 0, "in_the_perfect_crystal": 3}, "binding_energy_eV": {"r²SCAN": 4.02, "HSE06": 3.52, "dielectric-dependent r²SCAN hybrid": 3.91}, "agreement": "All find attraction. They span 0.50 eV, or 13% of their mean size.", "by_charge": {"+3": {"r²SCAN at the core": "not calculated", "r²SCAN in the perfect crystal": "a central Si with 4 C at 1.83–1.84 Å, 1.0 μB"}, "+2": {"r²SCAN at the core": "a central Si with 4 C at 1.77–1.89 Å, 0.0 μB", "r²SCAN in the perfect crystal": "a central Si with 4 C at 1.83–1.84 Å, 0.0 μB", "binding_eV": {"r²SCAN": 3.84, "HSE06": 3.99}}, "+1": {"r²SCAN at the core": "a central Si with 2 C at 1.76 Å, 1.0 μB", "r²SCAN in the perfect crystal": "a central Si with 4 C at 1.83–1.84 Å, 1.0 μB", "binding_eV": {"r²SCAN": 4.51}}, "0": {"r²SCAN at the core": "a central Si with 2 C at 1.79 Å, 0.0 μB", "r²SCAN in the perfect crystal": "2 Si + 2 C at 1.04–1.68 Å from the defect's middle, 0.0 μB", "binding_eV": {"r²SCAN": 5.56, "HSE06": 5.63}}, "−1": {"r²SCAN at the core": "not calculated", "r²SCAN in the perfect crystal": "leaves electrons in a band"}, "−2": {"r²SCAN at the core": "leaves electrons in a band", "r²SCAN in the perfect crystal": "leaves electrons in a band"}}, "charge_levels": {"about": "Transitions between the charges that count, in eV above the perfect crystal's valence edge, so with no shallow, hydrogen-like ones. HSE06 has only the charges that r²SCAN makes stable, or nearly so, in or near its gap, at the core or in the crystal. The core's are given only within the window in which the clean core stays neutral, as judged by the clean array's bands and by opening a bond to trap two carriers.", "r²SCAN": {"crystal's_gap": 1.72, "in_the_perfect_crystal": {"+3/+2": 1.28, "+2/0": 1.42}, "window": [0.34, 1.66], "at_the_core": {"+2/0": 0.56}, "binding_eV_with_the_Fermi_level_at_the_window's_ends": [2.9, 5.56]}, "HSE06": {"crystal's_gap": 2.23, "in_the_perfect_crystal": {"+3/+2": 1.74, "+2/0": 1.85}, "window": [0.34, 2.18], "at_the_core": {"+2/0": 1.03}, "binding_eV_with_the_Fermi_level_at_the_window's_ends": [2.59, 5.63]}}, "by_place": {"about": "r²SCAN's binding at each unlike place that it relaxed, with the charge 0 there and in the perfect crystal. ", "columns": ["x from the core's middle (Å)", "y", "the clean site's volume (% over the crystal's)", "nearest atoms", "binding (eV)"], "rows": [[0.0, -0.8, 5.5, "a central Si with 2 C at 1.79 Å", 5.56], [3.4, -0.8, 6.0, "a central Si with 4 C at 1.74–1.98 Å", 4.74], [0.8, -2.0, 11.4, "a central Si with 3 C + 3 Si at 2.02–2.34 Å", 4.3], [0.6, -1.4, 9.5, "a central Si with 2 C + 1 Si at 1.82–2.17 Å", 3.85]]}, "structures_in_r²SCAN": {"about": "Of the main states. Atoms are given in Å from the middle of the defect, with z along the line, and at the core y normal to {001}. The crystal's nearest neighbours are 1.89 Å apart. An interstitial's clean site is the six nearest atoms of the clean cell.", "clean_core": {"period_ang": 3.08, "in_6.16_ang_of_line": {"rings_of_3_4_5_or_7_atoms": {"5": 4, "7": 4}, "atoms_without_their_four_usual_neighbours": {"C bonded to 1 C and 3 Si": 4}}, "shortest_and_longest_bonds_ang": {"Si–C": [1.79, 2.07], "C–C": [1.64, 1.64]}, "least_and_greatest_bond_angle_deg": [92, 129]}, "at_the_core": {"ang_from_the_core's_middle": 0.8, "side": "away from the extra half-plane (stretched)", "clean_site's_Voronoi_volume_percent_over_the_crystal's": 5.5, "electron's_potential_energy_at_the_clean_site_over_the_far_atoms'_eV": -0.53, "nearest_atoms": "a central Si with 2 C at 1.79 Å", "host_atoms_that_moved_over_0.3_bonds": 0, "moment_added_to_the_cell_muB": 0.0, "atoms": ["Si 0.00 0.00 0.00", "C 1.35 1.18 0.00", "C -1.35 1.18 0.00", "Si -2.49 -0.19 0.00", "Si 2.49 -0.19 0.00", "Si 0.00 -2.25 1.44", "Si 0.00 -2.26 -1.44", "C 1.98 -1.27 -1.54", "C -1.97 -1.27 -1.54", "C -1.98 -1.27 1.54", "C 1.98 -1.27 1.54", "Si 1.35 2.22 -1.54", "Si -1.35 2.22 -1.54", "Si -1.35 2.22 1.54", "Si 1.35 2.22 1.54", "C -0.83 1.20 3.06"]}, "in_the_perfect_crystal": {"nearest_atoms": "a central Si with 4 C at 1.83–1.84 Å", "host_atoms_that_moved_over_0.3_bonds": 0, "moment_added_to_the_cell_muB": 1.0, "charge_correction_eV": 0.89, "atoms": ["Si 0.00 0.00 0.00", "C -0.87 0.58 1.50", "C -0.87 0.58 -1.51", "C 1.74 0.58 0.00", "C 0.00 -1.83 0.00", "Si 0.97 1.36 1.68", "Si 0.97 1.36 -1.68", "Si -1.94 1.36 0.00", "Si -0.98 -1.39 1.70", "Si -0.98 -1.39 -1.70", "Si 1.97 -1.39 0.00"]}}, "notes_on_the_results": {"doubts": ["Our DFT code warned of gap_may_close in HSE06 and the dielectric-dependent r²SCAN hybrid.", "Our DFT code warned of replaced_spins in r²SCAN.", "So whatever happens over about 5 Å from a core may owe more to the cell than to a lone dislocation."]}, "run_times": ["r²SCAN relaxation of the host alone in the dipole's cell, with a search for lower electronic states, in our DFT code (560 atoms): 261 s on 16 vCPUs (AMD EPYC).", "a search of a defect's sites and shapes, with the learned potential PET-MAD, 2 runs (560 to 576 atoms): 575 to 813 s each on 16 vCPUs (AMD EPYC).", "r²SCAN relaxation of the defect in the dipole's cell, with a search for lower electronic states, in our DFT code, 15 runs (561 atoms): 18 to 64 s each on one H100.", "relaxations with a learned potential, and not DFT, 15 runs (561 to 577 atoms): 11 to 30 s each on one shared H100.", "HSE06 single point of the defect in the dipole's cell, with a search for lower electronic states, in our DFT code, 2 runs (561 atoms): 29 s each on one H100.", "HSE06 single point of the host alone in the dipole's cell, with a search for lower electronic states, in our DFT code (560 atoms): 32 s on one H100.", "r²SCAN relaxation of carriers that the clean core traps, in the dipole's cell, with a search for lower electronic states, in our DFT code, 2 runs (560 atoms): 290 to 336 s each on 16 vCPUs (AMD EPYC).", "dielectric-dependent r²SCAN hybrid single point of the defect in the dipole's cell, with a search for lower electronic states, in our DFT code (561 atoms): 38 s on one H100.", "dielectric-dependent r²SCAN hybrid single point of the host alone in the dipole's cell, with a search for lower electronic states, in our DFT code (560 atoms): 39 s on one H200.", "r²SCAN relaxation of the host alone in the perfect supercell, with a search for lower electronic states, in our DFT code (576 atoms): 245 s on 16 vCPUs (AMD EPYC).", "r²SCAN relaxation of the defect in the perfect supercell, with a search for lower electronic states, in our DFT code, 15 runs (577 atoms): 18 to 37 s each on one H100.", "HSE06 single point of the defect in the perfect supercell, with a search for lower electronic states, in our DFT code, 4 runs (577 atoms): 30 to 58 s each on one H100.", "HSE06 single point of the host alone in the perfect supercell, with a search for lower electronic states, in our DFT code (576 atoms): 29 s on one H200.", "dielectric-dependent r²SCAN hybrid single point of the defect in the perfect supercell, with a search for lower electronic states, in our DFT code (577 atoms): 46 s on one H100.", "dielectric-dependent r²SCAN hybrid single point of the host alone in the perfect supercell, with a search for lower electronic states, in our DFT code (576 atoms): 36 s on one H200."]}